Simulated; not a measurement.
{"conductor": "RhAl (CsCl type)", "space_group": "Pm-3m (221)", "shape": "a free-standing (110) film", "atoms_in_the_bare_cut's_repeat": "Al7Rh7", "nominal_thickness_nm_at_r²SCAN's_lattice": 1.47, "series": ["The (110) films of RhAl (CsCl type)"], "about": "The ballistic conductance counts the channels that are open along the current, with the atoms at rest. It's the most that this perfect periodic structure could pass, with ideal contacts, and isn't a resistivity: a real line conducts far less once it's longer than a mean free path, and roughness can scatter its surface's states most.", "method": "Plane-wave PAW DFT in VASP, in r²SCAN, PBEsol, RPBE and PBEsol+SOC, at 450 eV, with the datasets Al and Rh_pv, about 15 Å of vacuum and no dipole correction. The structure is r²SCAN's, and in PBEsol and RPBE it's scaled evenly to that method's own bulk volume, without being relaxed again. PBEsol+SOC adds spin–orbit coupling to PBEsol's converged potential, without further self-consistency. The self-consistent run, which gives the work function, has a Gaussian smearing of 0.06 eV, and k-points that span 60 Å or more. In its fixed potential we took the bands and their slopes at 536 k-points in r²SCAN, on a mesh that is 2 times as fine near the Fermi level. Our own script then continued each level linearly across its cell of that mesh, found the chemical potential at 300 K, and averaged the number of open channels over the electrons' energies. The bulk's values are calculated likewise, along the same direction. The nominal thickness is that of a layer that holds the conductor's atoms at the bulk's mean volume for an atom. The excess energy is at 0 K, over as much of the bulk crystal as its atoms make. 1 fΩ m² is 10⁻¹⁵ Ω m², and one quantum is 77.5 µS.", "structure_found_by": "It's a flat cut through the crystal. It keeps r²SCAN's bulk lattice along its plane, in the shortest repeat. PBEsol relaxed all its atoms, both as cut and from a shaken start with no symmetry. The shaken one ended no lower, to within 6 meV, so r²SCAN then relaxed the other. Longer repeats and other packings weren't searched, so it needn't be the lowest form, and a real film might reconstruct or break up. r²SCAN's relaxation has 0.1 eV of smearing, and k-points that span 40 Å or more. With those it also tried a start with parallel moments and one with mixed signs. No moment of 0.1 μB stayed that lowers the cell by 3 meV, so the final runs start with no spin.", "tests": "Our sums gave free electrons' exact conductance within 1% in one, two and three dimensions, but they can miscount at a node or a small gap, usually upwards, unless the mesh there is very fine. Several metals' bulk conductances are within about 1% of those that a second code, our DFT code, gave by another method, and CoSi's and CuAl2's within 3%. A finer mesh moved most tested bulks' by at most about 1%. In seven films, of Cu, Ru, Mo, NiAl, MoP, CoSi and NbAs, a cutoff of 600 eV, 5 Å more vacuum, denser k-points or a finer mesh for the bands moved r²SCAN's conductance by at most 1.1%, its excess energy by 0.4% and its work function by 0.03 eV (0.7%). ", "lab_check": "The conductance hasn't been checked against measurements. The work functions missed our check, on 24 clean faces of ten elements, in films of 1.5 nm or more, against Derry, Kern and Worth's recommended values (as arXiv:1902.07811 quotes them). On average r²SCAN's were 0.28 eV (5.9%) off, PBEsol's 0.20 eV (4.2%) and RPBE's 0.41 eV (8.7%), mostly too low, where our mark was 5%. Their changes between faces were 38 to 43% off, against a mark of 35%, though about 89% had the right sign.", "results": {"r²SCAN": {"ballistic_conductance_along": {"[001]": {"in_quanta_of_2e2_over_h_per_nm_of_width": 11.0, "per_area_of_the_cross_section_per_fOhm_m2": 0.579, "the_bulk's_per_fOhm_m2": 0.469, "over_the_bulk's": 1.23, "quanta_with_the_chemical_potential_shifted_by_eV": {"-0.2": 10.4, "-0.1": 10.8, "+0.1": 11.0, "+0.2": 10.9}, "conductivity_over_the_bulk's_if_all_states_had_one_lifetime": 1.06}, "[1-10]": {"in_quanta_of_2e2_over_h_per_nm_of_width": 6.67, "per_area_of_the_cross_section_per_fOhm_m2": 0.351, "the_bulk's_per_fOhm_m2": 0.412, "over_the_bulk's": 0.853, "quanta_with_the_chemical_potential_shifted_by_eV": {"-0.2": 7.27, "-0.1": 6.95, "+0.1": 6.86, "+0.2": 7.8}, "conductivity_over_the_bulk's_if_all_states_had_one_lifetime": 0.798}}, "density_of_states_at_the_chemical_potential_per_eV_and_atom_of_the_conductor": 0.263, "the_bulk's_density_of_states": 0.217, "work_function_eV": 4.94, "excess_energy_eV_per_atom": 0.22, "excess_energy_per_nominal_surface_J_m2": 1.97}, "PBEsol": {"lengths_scaled_by": 0.9982, "ballistic_conductance_along": {"[001]": {"in_quanta_of_2e2_over_h_per_nm_of_width": 11.2, "per_area_of_the_cross_section_per_fOhm_m2": 0.588, "the_bulk's_per_fOhm_m2": 0.482, "over_the_bulk's": 1.22, "quanta_with_the_chemical_potential_shifted_by_eV": {"-0.2": 10.7, "-0.1": 11.1, "+0.1": 11.1, "+0.2": 11.0}, "conductivity_over_the_bulk's_if_all_states_had_one_lifetime": 1.05}, "[1-10]": {"in_quanta_of_2e2_over_h_per_nm_of_width": 6.71, "per_area_of_the_cross_section_per_fOhm_m2": 0.353, "the_bulk's_per_fOhm_m2": 0.423, "over_the_bulk's": 0.836, "quanta_with_the_chemical_potential_shifted_by_eV": {"-0.2": 7.11, "-0.1": 6.78, "+0.1": 7.13, "+0.2": 8.36}, "conductivity_over_the_bulk's_if_all_states_had_one_lifetime": 0.783}}, "density_of_states_at_the_chemical_potential_per_eV_and_atom_of_the_conductor": 0.273, "the_bulk's_density_of_states": 0.233, "work_function_eV": 4.98, "excess_energy_eV_per_atom": 0.226, "excess_energy_per_nominal_surface_J_m2": 2.03}, "RPBE": {"lengths_scaled_by": 1.0138, "ballistic_conductance_along": {"[001]": {"in_quanta_of_2e2_over_h_per_nm_of_width": 11.0, "per_area_of_the_cross_section_per_fOhm_m2": 0.572, "the_bulk's_per_fOhm_m2": 0.479, "over_the_bulk's": 1.19, "quanta_with_the_chemical_potential_shifted_by_eV": {"-0.2": 10.1, "-0.1": 10.9, "+0.1": 11.0, "+0.2": 10.9}, "conductivity_over_the_bulk's_if_all_states_had_one_lifetime": 1.02}, "[1-10]": {"in_quanta_of_2e2_over_h_per_nm_of_width": 6.68, "per_area_of_the_cross_section_per_fOhm_m2": 0.347, "the_bulk's_per_fOhm_m2": 0.42, "over_the_bulk's": 0.826, "quanta_with_the_chemical_potential_shifted_by_eV": {"-0.2": 7.04, "-0.1": 6.89, "+0.1": 7.21, "+0.2": 8.71}, "conductivity_over_the_bulk's_if_all_states_had_one_lifetime": 0.777}}, "density_of_states_at_the_chemical_potential_per_eV_and_atom_of_the_conductor": 0.296, "the_bulk's_density_of_states": 0.254, "work_function_eV": 4.74, "excess_energy_eV_per_atom": 0.184, "excess_energy_per_nominal_surface_J_m2": 1.6}, "PBEsol+SOC": {"lengths_scaled_by": 0.9982, "ballistic_conductance_along": {"[001]": {"in_quanta_of_2e2_over_h_per_nm_of_width": 11.1, "per_area_of_the_cross_section_per_fOhm_m2": 0.583, "the_bulk's_per_fOhm_m2": 0.478, "over_the_bulk's": 1.22, "quanta_with_the_chemical_potential_shifted_by_eV": {"-0.2": 10.5, "-0.1": 11.0, "+0.1": 11.1, "+0.2": 11.0}, "conductivity_over_the_bulk's_if_all_states_had_one_lifetime": 1.04}, "[1-10]": {"in_quanta_of_2e2_over_h_per_nm_of_width": 6.32, "per_area_of_the_cross_section_per_fOhm_m2": 0.333, "the_bulk's_per_fOhm_m2": 0.422, "over_the_bulk's": 0.79, "quanta_with_the_chemical_potential_shifted_by_eV": {"-0.2": 6.87, "-0.1": 6.53, "+0.1": 6.65, "+0.2": 7.77}, "conductivity_over_the_bulk's_if_all_states_had_one_lifetime": 0.74}}, "density_of_states_at_the_chemical_potential_per_eV_and_atom_of_the_conductor": 0.275, "the_bulk's_density_of_states": 0.234}}, "agreement_on_the_conductance_per_area": {"[001]": {"range_across_methods_as_percent_of_their_mean": 3, "it_is": "above the bulk's in every method"}, "[1-10]": {"range_across_methods_as_percent_of_their_mean": 6, "it_is": "below the bulk's in every method"}}, "inside_the_film": {"about": "In r²SCAN. The shares of the conductance along [001] weigh each state by its projections on the atoms' spheres, which favour d orbitals.", "layers": 7, "spacings_of_the_top_layers_in_the_bulk_and_here_A": [[2.105, 2.107], [2.105, 2.099], [2.105, 2.1]], "percent_of_the_conductance_by_layer_from_the_top": [["AlRh", 21.8], ["AlRh", 13.6], ["AlRh", 10.0], ["AlRh", 9.3], ["AlRh", 10.0], ["AlRh", 13.6], ["AlRh", 21.8]]}, "structure_in_r²SCAN": {"repeat_A": [[2.9774, 0.0, 0.0], [0.0, 4.2107, 0.0]], "currents'_directions": {"[001]": [1.0, 0.0, 0.0], "[1-10]": [0.0, 1.0, 0.0]}, "atoms_A": [["Al", 1.489, 2.105, 7.411], ["Rh", 0.0, 0.0, 7.578], ["Al", 1.489, 0.0, 9.561], ["Rh", 0.0, 2.105, 9.642], ["Al", 1.489, 2.105, 11.69], ["Rh", 0.0, 0.0, 11.711], ["Al", 1.489, 0.0, 13.8], ["Rh", 0.0, 2.105, 13.8], ["Al", 1.489, 2.105, 15.91], ["Rh", 0.0, 0.0, 15.889], ["Al", 1.489, 0.0, 18.039], ["Rh", 0.0, 2.105, 17.958], ["Al", 1.489, 2.105, 20.189], ["Rh", 0.0, 0.0, 20.022]]}, "run_times": ["r²SCAN relaxation of a bulk crystal, in VASP, 2 runs (2 atoms): 19 to 41 s each on 16 vCPUs (AMD EPYC, Intel Xeon).", "r²SCAN bands of a bulk crystal, in VASP (2 atoms): 330 s on 16 vCPUs (AMD EPYC).", "PBEsol relaxation of a bulk crystal, in VASP, 2 runs (2 atoms): 8 to 13 s each on 16 vCPUs (AMD EPYC).", "PBEsol bands of a bulk crystal, in VASP (2 atoms): 99 s on 16 vCPUs (AMD EPYC).", "RPBE relaxation of a bulk crystal, in VASP, 2 runs (2 atoms): 7 to 17 s each on 16 vCPUs (Intel Xeon).", "RPBE bands of a bulk crystal, in VASP (2 atoms): 109 s on 16 vCPUs (AMD EPYC).", "PBEsol bands with spin–orbit coupling of a bulk crystal, in VASP (2 atoms): 433 s on 16 vCPUs (AMD EPYC).", "PBEsol relaxation of a film, in VASP, 2 runs (14 atoms): 252 to 403 s each on 16 vCPUs (AMD EPYC, Intel Xeon).", "r²SCAN relaxation of a film, in VASP (14 atoms): 528 s on 16 vCPUs (Intel Xeon).", "r²SCAN single point of a film, in VASP, 2 runs (14 atoms): 667 to 673 s each on 16 vCPUs (AMD EPYC, Intel Xeon).", "r²SCAN bands of a film, in VASP (14 atoms): 3,872 s on 16 vCPUs (AMD EPYC).", "r²SCAN single point of a bulk crystal, in VASP (2 atoms): 133 s on 16 vCPUs (Intel Xeon).", "PBEsol bands of a film, in VASP (14 atoms): 1,846 s on 16 vCPUs (AMD EPYC).", "PBEsol single point of a bulk crystal, in VASP (2 atoms): 116 s on 16 vCPUs (Intel Xeon).", "RPBE bands of a film, in VASP (14 atoms): 2,011 s on 16 vCPUs (Intel Xeon).", "RPBE single point of a bulk crystal, in VASP (2 atoms): 53 s on 16 vCPUs (Intel Xeon).", "PBEsol bands with spin–orbit coupling of a film, in VASP (14 atoms): 14,558 s on 16 vCPUs (Intel Xeon)."]}